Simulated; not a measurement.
{"formula": "Nb3S4", "space_group": "P6_3/m", "property": "barrier to an atom's migration", "of": {"atom": "S", "mechanism": "interstitial", "path": "the easiest"}, "method": {"name": "r²SCAN in a supercell, on paths from nudged elastic bands in the learned potential PET-MAD", "program": "The DFT code, with UPET 0.3.1 and ASE 3.30 for the paths"}, "notes": ["The barrier is the least energy, above the lowest form of one isolated interstitial, at which the hops that were found join into an endless path. The energy to make the interstitial, its binding to other defects, and zero-point motion are left out.", "The supercell has 56 atoms and repeats every 9.6 Å, with the crystal's lattice held. The interstitial is neutral, since the crystal is a metal.", "The potential's own figures, the hops' lengths and the size corrections come from structures that the learned potential PET-MAD relaxed and DFT didn't. The potential was trained on r²SCAN.", "Each energy has its own size correction, for the strain between the defect and its periodic copies, which the potential finds in a cell of 168 atoms.", "The search follows a limited number of forms and hops, and can miss a lower path.", "Fixed settings of the search for hops, unless a run says otherwise: BFGS relaxes the defect's forms to 0.015 eV/Å or for 150 steps, whichever comes first. Each hop is first relaxed halfway along, in up to 5 of the roomiest ways past the atoms in between. Only hops that may bear on a barrier, and a few more, get a band, by one of those ways. Another way gets one only if its middle lies below that band's top, so a lower way can be missed. A band starts with 5 to 9 images between its ends, and has springs of 1 eV/Å² and the improved tangent. FIRE moves it to 0.3 eV/Å or for 25 steps, and then, with its top image climbing and looser limits for the others, to 0.04 eV/Å or for 80 steps. A band that passes a resting place is split there. A top image that hasn't settled is then moved on its own, by BFGS. A hop is given up if its ends relax to other places, if over 0.12 eV/Å is left on its top image, or if an atom jumps over 2.2 Å between images. In a larger cell BFGS relaxes each form and saddle to 0.01 eV/Å or for 110 steps, with a saddle kept from moving along its band. Any band still running 120 minutes into the search is stopped, and so is any relaxation at 180 minutes.", "Fixed settings of DFT's correction of a hop: it takes up to 10 quasi-Newton steps, which start from the potential's force constants and move no atom over 0.2 Å. They end once the next is predicted to change the energy by under 0.02 eV, or 0.06 after the last that is allowed, and that change is added. A saddle whose first forces reach 0.15 eV/Å (rms) is also tested by a step off it, if any step is left."], "structure": {"cell": {"a": 9.647, "c": 3.385}, "sites": [["Nb", "6h", 0.4851, 0.1117, 0.25], ["S", "2c", "1/3", "2/3", 0.25], ["S", "6h", 0.3461, 0.2881, 0.25]], "relaxed_in": "r²SCAN", "starting_structure": "a calculated one from the Materials Project"}, "values": {"barrier_eV": 0.7, "path_crosses_the_crystal": "along c", "hops_calculated_in_DFT": [{"between": "form A and form A", "length_Å": 1.83, "saddle_above_the_lowest_form_eV": 0.7}], "energy_above_the_lowest_form_eV": {"form B": 0.0, "form A": 0.07}, "neighbours_of_the_moving_atom": {"at_the_limiting_saddle": "3 Nb at 3.54 to 4.06 Å, 2 S at 2.37 to 2.42 Å and 4 more S at 3.32 to 3.54 Å", "nearest_other_atom_there": "S at 3.91 Å", "nearest_Nb_there_had_they_not_moved": "3.51 to 4.11 Å"}, "size_correction_in_the_barrier_eV": 0.05, "by_the_learned_potential_alone": {"barrier_eV": 0.56, "energies_along_the_limiting_hop_without_size_correction_eV": [0.0, 0.12, 0.55, 0.33, 0.11, 0.03, 0.01], "limiting_hop_bows_by_Å": 0.2}}, "ground_state": {"method": "r²SCAN", "program": "dft", "energy_above_hull_meV_per_atom": 0, "magnetic_order": "none"}, "notes_on_the_results": {"notes": ["As the potential relaxes it, without DFT, the interstitial can rest in several forms. Form A is at (0.08, 0.07, 0.25), with 1 S at 2.05 Å. Form B, which is 0.01 eV lower, is at (0.18, 0.09, 0.25), with 1 Nb at 2.72 Å and 1 S at 1.99 Å. Form C, which is 0.21 eV higher, is at (0.16, 0.17, 0.01), with 1 Nb at 2.64 Å and 1 S at 2.01 Å. Form D, which is 0.43 eV higher, is at (0.19, 0.24, 0.17), with 2 Nb at 2.53 to 2.76 Å and 1 S at 1.99 Å.", "On the potential's interstitial and saddle, r²SCAN found forces of 0.18 eV/Å (rms). Relaxing them in r²SCAN moved atoms by up to 0.08 Å. That took 2 steps for the interstitial and 1 step for the saddle.", "Of 40 candidate hops, the potential has a finished band for 11. With no correction for the cell's size, it has the limiting hop's top at 0.55 eV. The lowest hops that this calculation left to the potential are one from form B to form A, of 0.85 Å in the ab plane, with its top at 0.13 eV; one from form A to form C, of 1.17 Å, at 0.35 eV; one from form A to form A, of 1.25 Å in the ab plane, at 0.67 eV. Those with no finished band include one from form C to form D, of 0.82 Å, whose roughly relaxed middle lies at 0.14 eV (though its saddle is probably over 0.51).", "No barrier is given for all three directions, since the search in the learned potential failed to reach the saddle of a hop that may decide the barrier, and a second search, in PET-OMat, gave no sound path either.", "In the supercell the potential has 0.55 eV for the saddle that limits its own easiest path, and on the same structures, with no atom moved, a second potential, PET-OMat, has 0.57 eV."]}, "run_times": {"this_property": ["The learned potential PET-MAD, relaxations and nudged elastic bands for an interstitial's hops, then single points of the smaller cell in PET-OMat (57 atoms, at least 11 paths, minima and saddles relaxed again with 169 atoms): 36 min on 16 vCPUs (AMD EPYC).", "The learned potential PET-MAD, finite-difference Hessian to precondition DFT's steps, 3 runs (57 atoms): 42 to 44 s each on 4 vCPUs (Intel Xeon), summing to 2.1 min.", "r²SCAN single point, 9 runs (57 atoms, 75 k-points): 78 s to 2.2 min each on 16 vCPUs (AMD EPYC), summing to 15 min.", "Together these used 14 vCPU-hours."]}}